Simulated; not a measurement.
{"formula": "SrRh2Ge", "space_group": "Cmcm", "property": "relaxed structure and formation energy", "method": {"name": "r²SCAN", "program": "dft", "known_error": "On alloys and other crystals with few anions or none in our tests, it missed measured formation enthalpies by 0.05 eV per atom and volumes by 1.5% on average. Its competing phases and elements may have used any of our builds. Put on one zero, their energies agreed within 0.13 meV per atom in nine of ten, but about one magnetic run in fifty ended in another state."}, "notes": ["A learned potential took the relaxation's first steps, and DFT finished it. No distortion of lower symmetry was looked for, except any that an order of spins or orbitals brings, so the crystal may be unstable against one.", "The hull is built from a list of measured and predicted phases of these elements, in the same method. Most of those were relaxed by a learned potential and then loosely by DFT, which in a few left the potential's cell as it was.", "In our tests the cohesive energies of 22 transition metals missed by 0.4 eV per atom on average, and a compound carries its elements' errors in proportion.", "The states at the Fermi level are averaged over about 0.1 eV.", "A label such as Rh1 counts that element's sites, in the structure's order.", "The formation energy is relative to fcc Sr (ferromagnetic in r²SCAN, unlike the real metal; the moments lower that metal by about 8 meV per Sr atom), fcc Rh and diamond Ge.", "Our list of phases has no other structure of this formula, so none was compared."], "values": {"formation_energy_eV_per_atom": -0.657, "energy_above_hull_meV_per_atom": 0, "cohesive_energy_eV_per_atom": 4.8, "band_gap_eV": 0.0, "states_at_fermi_level_per_eV_per_atom": 0.22, "unenhanced_sommerfeld_coefficient_mJ_per_K2_per_mol_of_atoms": 0.52, "density_g_per_cm3": 7.67, "volume_Å3_per_atom": 19.81, "magnetic_order": "none", "dimensions_of_bonding": 3, "is_polar": false, "nearest_neighbours_Å": {"Rh–Ge": 2.41, "Sr–Rh": 3.18}, "neighbours": {"Sr": "10 Rh at 3.18 to 3.45 Å and 4 Ge at 3.34 Å [1 more Ge at 3.89 Å]", "Rh1": "1 Ge at 2.41 Å, 2 Rh at 2.52 Å and 6 Sr (4 at 3.18 and 2 at 3.21 Å)", "Rh2": "4 Ge (2 at 2.45 and 2 at 2.49 Å), 4 Rh at 3.02 Å and 4 Sr (2 at 3.38 and 2 at 3.45 Å)", "Ge": "5 Rh (1 at 2.41, 2 at 2.45 and 2 at 2.49 Å) and 4 Sr at 3.34 Å [1 more Sr at 3.89 Å]"}, "shortest_distances_of_other_pairs_Å": {"Ge–Ge": 3.9, "Sr–Sr": 3.96}, "lowest_mixture_of_other_formulas": [{"formula": "SrRh3Ge2", "space_group": "Imma", "share_of_atoms": 0.6, "formation_energy_eV_per_atom": -0.762, "structure_is_from": "our own calculations"}, {"formula": "Sr2Rh2Ge", "space_group": "Fdd2", "share_of_atoms": 0.25, "formation_energy_eV_per_atom": -0.595, "structure_is_by_analogy": true}, {"formula": "SrRh2", "space_group": "Fd-3m", "share_of_atoms": 0.15, "formation_energy_eV_per_atom": -0.278, "structure_is_from": "the Materials Project"}], "energy_above_that_mixture_meV_per_atom": -9}, "structure": {"cell": {"a": 4.348, "b": 17.339, "c": 4.204}, "sites": [["Sr", "4c", 0, 0.0966, 0.25], ["Rh", "4c", 0, 0.46, 0.25], ["Rh", "4c", 0, 0.751, 0.25], ["Ge", "4c", 0, 0.3212, 0.25]], "relaxed_in": "r²SCAN", "before_relaxation": {"source": "a guess, made by putting other elements into another crystal's structure, and relaxing or resizing it with learned potentials", "space_group": "Cmcm", "cell": {"a": 4.335, "b": 17.392, "c": 4.214}, "sites": [["Sr", "4c", 0, 0.0979, 0.25], ["Rh", "4c", 0, 0.4613, 0.25], ["Rh", "4c", 0, 0.7505, 0.25], ["Ge", "4c", 0, 0.3223, 0.25]]}}, "notes_on_the_results": {"notes": ["The relaxed crystal is itself among the listed phases, one built by analogy with a form of LaRh₂Ge.", "No lower state came from starting with parallel or opposed spins.", "It has no gap, as the valence and conduction bands overlap, by at least 0.45 eV."]}, "run_times": {"relaxation_and_ground_state": ["The learned potential PET-MAD, first guess at the structure, which DFT may not use (8 atoms): 15 s on 4 vCPUs (AMD EPYC).", "r²SCAN single point, 9 runs (8 atoms): from 9 s (200 k-points, light settings) to 21 s (512 k-points) on 4 vCPUs (AMD EPYC), summing to 2.3 min.", "r²SCAN single point, 4 runs (16 atoms, spin-polarised, light settings): from 14 s (98 k-points) to 18 s (120 k-points) on 16 vCPUs (AMD EPYC), summing to 66 s.", "r²SCAN relaxation (8 atoms, 280 k-points, 5 steps): 10 s on 16 vCPUs (AMD EPYC).", "r²SCAN single point with band energies, 2 runs (8 atoms, 270 k-points): 7 s (bands at 242 k-points) and 14 s (bands at 736 k-points) on 16 vCPUs (AMD EPYC).", "r²SCAN single point with band energies, 2 runs (8 atoms, 270 k-points): 13 s (bands at 18 k-points) and 15 s (bands at 22 k-points) on 4 vCPUs (AMD EPYC).", "Together these used 38 vCPU-minutes."]}}